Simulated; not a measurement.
{"formula": "Cs2SnBr6", "space_group": "Fm-3m", "property": "relaxed structure and ground state", "method": {"name": "r²SCAN", "program": "ABINIT 10.8.3", "in_general": "The crystal is relaxed with density functional theory in ABINIT, a plane-wave PAW code, using r²SCAN, a meta-GGA functional, with spin. DFT starts from a learned potential's guess (PET-MAD or PET-OMat) where that lies near the starting structure, and from the starting structure too where the guess goes far. A few collinear magnetic orders are tried wherever a moment survives, and the relaxation keeps the starting symmetry unless such an order lowers it. All this is at 0 K, for perfectly ordered crystals, without zero-point energy, spin–orbit coupling, a Hubbard U or long-range dispersion forces. ABINIT's PAW files are the JTH set, which was made with PBE."}, "structure": {"cell": {"a": 10.989}, "sites": [["Cs", "8c", 0.25, 0.25, 0.25], ["Sn", "4a", 0, 0, 0], ["Br", "24e", 0.2393, 0, 0]], "relaxed_in": "r²SCAN", "starting_structure": "a calculated one from the Materials Project", "before_relaxation": {"space_group": "Fm-3m", "cell": {"a": 10.986}, "sites": [["Cs", "8c", 0.25, 0.25, 0.25], ["Sn", "4a", 0, 0, 0], ["Br", "24e", 0.2394, 0, 0]]}}, "values": {"volume_Å3_per_atom": 36.86, "density_g_per_cm3": 4.32, "formation_energy_eV_per_atom": -1.447, "band_gap_eV": 1.82, "least_direct_gap_eV": 1.82, "magnetic_order": "none"}, "notes_on_the_results": {"notes": ["Relaxed Cs₂SnBr₆: space group Fm-3m, 9 atoms in the primitive cell, 36.86 Å³ per atom, 4.32 g/cm³", "Neighbours: Cs has 12 Br at 3.89 Å [CsBr₁₂ cuboctahedron]. Sn has 6 Br at 2.63 Å [SnBr₆ octahedron]. Br has 1 Sn at 2.63 Å and 4 Cs at 3.89 Å.", "Formation energy: −1.447 eV per atom, from bcc Cs (space group Im-3m), grey Sn (space group Fd-3m) and solid Br₂ (space group Cmce).", "Magnetism: no moments survive from a start with parallel spins.", "Band gap (r²SCAN): 1.82 eV, direct, at Γ."]}, "run_times": {"this_calculation": ["ABINIT, r²SCAN single point (9 atoms, 16 k-points, spin-polarised, light settings): 1.7 min on 16 vCPUs (AMD EPYC).", "The learned potential PET-OMat, finite-difference Hessian to precondition DFT's relaxation, 2 runs (9 atoms): 11 to 14 s each on 4 vCPUs (AMD EPYC).", "ABINIT, r²SCAN relaxation, 2 runs (9 atoms, 3 steps): 5.8 min (16 k-points) and 7.4 min (4×4×4 k-mesh) on 16 vCPUs (AMD EPYC).", "ABINIT, r²SCAN single point with band energies (9 atoms, 3×3×3 k-mesh, bands at 22 k-points): 3.2 min on 16 vCPUs (Intel Xeon).", "Together these used 4.9 vCPU-hours."]}}